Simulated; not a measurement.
{"material": "amorphous SiO₂/largely crystalline HfO₂ with an oxide layer of 50% Ca and 50% U", "family": "dipole layers between amorphous silica and largely crystalline hafnia", "design": {"dopant": "U", "codopant": "Ca", "share": 50}, "added_cations_1e14_per_cm2": {"Ca": 3.63, "U": 3.63}, "method": "Learned potentials made this structure. NEP89 quenched the two films, and PET-MAD relaxed them, and then, with every mass set to 25 u, melted the middle of the stack at 5000 K, held it at 3200 K for 4.5 ps, cooled it to 1400 K in 9 ps and then to 100 K, and relaxed it. r²SCAN at 500 eV (PAW, Γ point, dipole correction) then relaxed it for up to 12 steps, towards 0.12 eV/Å. Atoms tagged 0 stayed where the potentials put them, and those tagged 2 moved as one body. The undoped stacks' and crystalline oxides' values were calculated beforehand in the DFT code, with the same PAW files. A threshold shift is the vacuum step of a blank, which is the same stack with a layer of HfO₂, less this stack's.", "check_against_measurements": "This method missed its check: for six elements, differences between mean shifts were 0.32 V off, where 0.25 was allowed and predicting no change gives 0.44. That supports a large change's direction, and not its size. The other quantities are unchecked. No measured shift was compared for Ca. No measured shift was compared for U.", "limits": "There is no silicon channel, gate metal or fixed charge, and the layer was put at the interface by hand. The potentials have no explicit long-range electrostatics. PET-MAD's energies favour large dipoles more than r²SCAN's do, so it probably exaggerates differences between layers. The slab's free faces can set its gap. The melt's height is fixed by an assumed volume for each oxide, which the added thickness mostly repeats.", "note": "This is one small glass. Its step scatters from glass to glass by 0.6 to 1.2 V, depending on the layer, so only the mean of many is a prediction. A state's shares are as the DFT code divides it among the atoms, and another division would give other shares.", "zero_of_the_shifts": "The blank only adds HfO₂ to HfO₂, which should shift nothing, yet its vacuum step lies 0.26 ± 0.05 V from that of the stack with no layer, for an unknown cause. So the zero of these shifts is unsure by about that much, and those from the blank were mostly more negative than the measured ones.", "threshold_shift_of_all_cells_V": {"mean": -0.321, "standard_error": 0.074, "cells": 124, "mean_from_the_stack_with_no_layer": -0.041}, "r2SCAN": {"vacuum_step_hafnia_less_silica_eV": -0.855, "slab_gap_eV": 1.997, "highest_filled_state_shares": {"Si": 0.0, "O": 0.95, "Hf": 0.05, "Ca": 0.0, "U": 0.0}, "lowest_empty_state_shares": {"Si": 0.0, "O": 0.08, "Hf": 0.0, "Ca": 0.0, "U": 0.92}, "threshold_shift_V": -1.011, "largest_force_left_eV_per_angstrom": 0.115, "dopants": {"Ca": {"effective_coordination_number": 5.47, "oxygen_bond_angstrom": 2.364, "share_of_its_oxygens_on_Si": 0.14, "share_of_its_oxygens_on_Hf": 0.67}, "U": {"effective_coordination_number": 3.69, "oxygen_bond_angstrom": 1.961, "share_of_its_oxygens_on_Si": 0.24, "share_of_its_oxygens_on_Hf": 0.35}}, "Si_O_Si_bridges": 44, "oxygens_on_one_Si": 8, "O_O_bonds": 0}, "structure_from_the_learned_potentials": {"cell_angstrom": [10.5, 10.5, 30.0], "elements": "Si O O O O Si O Si O O O O O O O O Si O O O O Si Si O Si Si Si Si O O O O O O O O O Si O O O Si Si O O O Si O Si Si Si Si O O Si O O O O O O O Si Si O O Si Si O Si O O O O O O O Hf O O O O O O Hf Hf Hf Hf Hf Hf Hf O O Hf Hf Hf Hf Hf Hf Hf Hf Hf Hf O O O O O Hf O O O Hf O O Hf O O O O O O O O O O O O O Hf O O Hf O O O O O Hf O O O O O Ca O O U O U O Ca O O O O O Ca O O O O Ca O O O U U", "tags": "000001100110010111111111100010001000000110111110011101001001010011111110221112121112121112222121111112212212211121221112221222122211222211122112111111111111111111111111", "positions_angstrom": [[9.438, 1.567, 7.543], [3.667, 6.087, 7.703], [10.252, 8.343, 5.923], [7.912, 2.169, 7.696], [0.241, 3.894, 8.824], [0.278, 7.464, 12.383], [9.371, 0.683, 13.977], [0.986, 3.529, 7.451], [6.335, 0.138, 7.458], [4.252, 6.259, 12.131], [4.706, 7.983, 14.284], [3.45, 8.221, 9.226], [4.907, 9.695, 5.566], [1.192, 2.252, 11.029], [9.073, 8.654, 8.422], [0.341, 4.85, 11.036], [2.882, 5.807, 12.808], [1.595, 0.725, 17.445], [2.061, 7.097, 16.856], [6.699, 2.661, 11.618], [5.916, 8.149, 11.882], [5.567, 6.601, 11.321], [7.504, 4.061, 11.589], [1.775, 6.909, 12.374], [9.827, 4.784, 9.783], [6.342, 1.71, 7.813], [2.511, 9.424, 8.636], [1.383, 8.343, 6.126], [7.361, 5.962, 18.599], [2.467, 2.821, 7.573], [5.47, 8.047, 7.506], [5.261, 2.635, 6.997], [8.392, 4.118, 12.932], [9.355, 0.16, 6.763], [1.267, 4.969, 6.777], [10.402, 2.577, 6.687], [9.43, 6.233, 9.163], [3.481, 10.419, 5.978], [10.253, 1.352, 8.937], [1.745, 10.357, 9.747], [5.362, 6.569, 9.715], [2.72, 5.62, 6.456], [4.302, 3.615, 17.202], [6.64, 5.436, 11.623], [5.812, 1.823, 9.354], [4.313, 3.637, 18.855], [1.174, 3.676, 11.824], [7.583, 8.795, 6.177], [6.082, 9.27, 6.642], [5.997, 1.359, 10.903], [7.2, 9.048, 11.406], [9.258, 7.721, 9.707], [2.229, 6.995, 5.692], [8.456, 4.063, 10.258], [9.071, 9.065, 6.834], [2.196, 9.582, 5.407], [10.122, 0.2, 11.402], [1.453, 8.596, 7.732], [3.56, 4.339, 5.79], [7.841, 7.968, 10.415], [3.37, 10.364, 7.618], [10.39, 7.916, 10.852], [4.518, 7.212, 8.515], [3.714, 2.834, 6.476], [0.411, 3.706, 13.258], [4.819, 4.944, 16.489], [9.627, 10.093, 12.847], [9.713, 4.776, 13.584], [2.618, 4.325, 12.15], [0.589, 0.907, 10.28], [3.605, 1.36, 14.724], [3.457, 1.497, 5.547], [0.303, 9.765, 22.566], [3.807, 1.991, 22.774], [7.465, 8.598, 18.917], [9.104, 1.638, 16.996], [2.768, 3.084, 16.926], [7.306, 0.519, 24.155], [10.356, 0.995, 19.604], [7.302, 9.765, 22.568], [5.56, 3.271, 20.977], [3.532, 8.727, 18.846], [2.036, 5.865, 20.766], [5.554, 6.926, 24.586], [8.999, 2.384, 18.878], [3.805, 0.517, 24.153], [3.406, 0.926, 16.671], [7.171, 9.793, 20.453], [2.08, 7.242, 19.195], [2.054, 8.356, 23.051], [9.054, 3.109, 23.07], [9.052, 4.483, 24.54], [2.055, 1.669, 24.59], [9.007, 7.284, 18.912], [5.554, 8.356, 23.05], [0.374, 9.776, 20.471], [1.795, 1.868, 19.212], [5.656, 2.046, 19.352], [7.291, 4.799, 20.415], [3.846, 4.82, 20.464], [3.789, 9.926, 20.4], [7.303, 5.776, 24.165], [3.803, 5.776, 24.164], [5.585, 5.806, 20.673], [9.053, 6.925, 24.586], [5.552, 9.73, 24.517], [3.793, 1.02, 18.856], [2.052, 4.483, 24.539], [5.555, 3.108, 23.071], [7.533, 0.948, 19.303], [7.065, 6.063, 15.067], [5.513, 8.612, 20.908], [0.304, 5.775, 24.163], [9.07, 4.226, 17.565], [3.802, 4.516, 22.585], [0.305, 0.519, 24.154], [8.014, 9.881, 16.006], [9.703, 4.849, 15.183], [2.057, 0.508, 20.669], [0.303, 4.517, 22.584], [5.554, 4.484, 24.539], [7.304, 4.518, 22.584], [2.124, 3.298, 20.807], [0.304, 1.994, 22.775], [9.057, 9.728, 24.518], [2.053, 6.925, 24.584], [5.488, 0.546, 20.673], [3.804, 7.239, 22.769], [0.303, 7.239, 22.767], [9.054, 8.355, 23.051], [0.416, 6.024, 18.79], [7.159, 3.399, 18.925], [2.056, 3.108, 23.07], [9.055, 1.668, 24.592], [7.304, 7.239, 22.768], [7.306, 1.994, 22.776], [9.078, 3.374, 20.82], [0.318, 8.622, 18.784], [0.328, 4.741, 20.423], [5.557, 1.668, 24.593], [2.055, 9.73, 24.519], [2.011, 8.512, 20.913], [9.072, 8.858, 20.905], [3.799, 9.764, 22.566], [5.522, 7.336, 18.985], [2.632, 9.779, 12.87], [3.622, 6.063, 18.815], [3.89, 7.101, 15.905], [0.102, 8.833, 13.287], [7.903, 5.215, 16.482], [0.459, 3.375, 18.831], [0.988, 9.206, 16.624], [5.489, 7.742, 16.719], [9.014, 6.974, 16.906], [6.961, 0.009, 10.79], [4.758, 0.866, 11.786], [8.173, 9.254, 12.7], [0.854, 4.713, 16.864], [2.914, 5.851, 14.433], [5.214, 2.194, 17.048], [9.811, 6.327, 13.03], [3.251, 9.532, 15.879], [6.928, 8.306, 14.785], [9.046, 5.955, 20.534], [6.013, 0.033, 14.359], [7.44, 2.956, 15.323], [7.796, 1.156, 15.543], [4.19, 10.234, 13.634]]}, "structure_after_r2SCAN": {"cell_angstrom": [10.5, 10.5, 30.0], "elements": "Si O O O O Si O Si O O O O O O O O Si O O O O Si Si O Si Si Si Si O O O O O O O O O Si O O O Si Si O O O Si O Si Si Si Si O O Si O O O O O O O Si Si O O Si Si O Si O O O O O O O Hf O O O O O O Hf Hf Hf Hf Hf Hf Hf O O Hf Hf Hf Hf Hf Hf Hf Hf Hf Hf O O O O O Hf O O O Hf O O Hf O O O O O O O O O O O O O Hf O O Hf O O O O O Hf O O O O O Ca O O U O U O Ca O O O O O Ca O O O O Ca O O O U U", "tags": "000001100110010111111111100010001000000110111110011101001001010011111110221112121112121112222121111112212212211121221112221222122211222211122112111111111111111111111111", "positions_angstrom": [[9.438, 1.567, 7.543], [3.667, 6.087, 7.703], [10.252, 8.343, 5.923], [7.912, 2.169, 7.696], [0.241, 3.894, 8.824], [0.336, 7.487, 12.341], [9.456, 0.735, 13.9], [0.986, 3.529, 7.451], [6.335, 0.138, 7.458], [4.294, 6.238, 12.124], [4.58, 7.94, 14.214], [3.45, 8.221, 9.226], [4.907, 9.695, 5.566], [1.216, 2.257, 11.007], [9.073, 8.654, 8.422], [0.336, 4.851, 11.023], [2.91, 5.812, 12.789], [1.537, 0.736, 17.256], [1.937, 7.158, 16.645], [6.741, 2.614, 11.61], [5.973, 8.119, 11.897], [5.6, 6.579, 11.31], [7.522, 4.028, 11.546], [1.839, 6.951, 12.334], [9.822, 4.78, 9.772], [6.342, 1.71, 7.813], [2.511, 9.424, 8.636], [1.383, 8.343, 6.126], [7.358, 5.92, 18.448], [2.467, 2.821, 7.573], [5.47, 8.047, 7.506], [5.261, 2.635, 6.997], [8.441, 4.12, 12.856], [9.355, 0.16, 6.763], [1.267, 4.969, 6.777], [10.402, 2.577, 6.687], [9.43, 6.233, 9.163], [3.481, 10.419, 5.978], [10.253, 1.352, 8.937], [1.763, 10.37, 9.734], [5.379, 6.58, 9.706], [2.72, 5.62, 6.456], [4.322, 3.597, 16.99], [6.658, 5.398, 11.572], [5.814, 1.836, 9.344], [4.329, 3.606, 18.646], [1.2, 3.685, 11.793], [7.583, 8.795, 6.177], [6.082, 9.27, 6.642], [6.022, 1.338, 10.871], [7.231, 9.045, 11.389], [9.29, 7.722, 9.698], [2.229, 6.995, 5.692], [8.458, 4.03, 10.207], [9.071, 9.065, 6.834], [2.196, 9.582, 5.407], [10.13, 0.195, 11.348], [1.453, 8.596, 7.732], [3.56, 4.339, 5.79], [7.887, 7.945, 10.436], [3.37, 10.364, 7.618], [10.445, 7.937, 10.812], [4.518, 7.212, 8.515], [3.714, 2.834, 6.476], [0.454, 3.719, 13.234], [4.9, 4.928, 16.323], [9.667, 10.107, 12.796], [9.745, 4.791, 13.51], [2.638, 4.351, 12.09], [0.611, 0.918, 10.26], [3.498, 1.326, 14.552], [3.457, 1.497, 5.547], [0.307, 9.67, 22.344], [3.812, 1.896, 22.552], [7.445, 8.565, 18.703], [9.133, 1.538, 16.829], [2.783, 3.087, 16.718], [7.31, 0.424, 23.933], [10.344, 0.963, 19.454], [7.306, 9.669, 22.346], [5.576, 3.198, 20.753], [3.543, 8.668, 18.595], [2.037, 5.816, 20.533], [5.558, 6.83, 24.364], [8.993, 2.343, 18.691], [3.81, 0.422, 23.931], [3.345, 0.922, 16.509], [7.162, 9.744, 20.243], [2.041, 7.21, 18.975], [2.058, 8.261, 22.828], [9.059, 3.014, 22.848], [9.057, 4.388, 24.317], [2.06, 1.574, 24.368], [8.999, 7.255, 18.768], [5.559, 8.26, 22.828], [0.366, 9.728, 20.274], [1.776, 1.818, 19.072], [5.651, 1.992, 19.126], [7.264, 4.722, 20.225], [3.82, 4.765, 20.247], [3.79, 9.858, 20.181], [7.308, 5.68, 23.943], [3.808, 5.681, 23.942], [5.551, 5.74, 20.462], [9.058, 6.829, 24.363], [5.557, 9.635, 24.295], [3.757, 0.981, 18.659], [2.056, 4.388, 24.317], [5.56, 3.012, 22.849], [7.53, 0.906, 19.094], [7.128, 6.003, 14.882], [5.513, 8.554, 20.684], [0.308, 5.68, 23.941], [9.063, 4.182, 17.421], [3.806, 4.42, 22.363], [0.309, 0.424, 23.931], [8.146, 9.8, 15.78], [9.696, 4.859, 15.105], [2.057, 0.434, 20.486], [0.307, 4.422, 22.362], [5.558, 4.388, 24.317], [7.309, 4.422, 22.362], [2.148, 3.238, 20.604], [0.309, 1.898, 22.553], [9.061, 9.633, 24.296], [2.057, 6.83, 24.362], [5.475, 0.485, 20.438], [3.809, 7.144, 22.546], [0.308, 7.143, 22.545], [9.059, 8.259, 22.828], [0.375, 6.001, 18.602], [7.146, 3.35, 18.695], [2.06, 3.012, 22.848], [9.06, 1.572, 24.37], [7.308, 7.143, 22.545], [7.31, 1.898, 22.554], [9.066, 3.313, 20.602], [0.288, 8.605, 18.562], [0.305, 4.703, 20.226], [5.561, 1.573, 24.37], [2.06, 9.635, 24.297], [2.005, 8.447, 20.677], [9.071, 8.76, 20.666], [3.804, 9.669, 22.343], [5.525, 7.272, 18.806], [2.578, 9.847, 12.71], [3.568, 6.028, 18.513], [3.807, 7.154, 15.886], [0.125, 8.846, 13.261], [7.863, 5.183, 16.364], [0.466, 3.335, 18.651], [0.733, 9.296, 16.404], [5.538, 7.673, 16.532], [8.944, 6.952, 16.746], [6.97, -0.02, 10.729], [4.773, 0.83, 11.723], [8.196, 9.305, 12.676], [0.866, 4.642, 16.695], [2.89, 5.818, 14.411], [5.196, 2.144, 16.844], [9.868, 6.346, 12.975], [3.194, 9.513, 15.729], [6.872, 8.238, 14.681], [9.034, 5.89, 20.365], [5.936, -0.04, 14.333], [7.484, 2.875, 15.201], [7.821, 1.082, 15.39], [4.134, 10.197, 13.523]]}, "run_times": ["melt and quench of 2 cells with the learned potential PET-MAD, 64 runs (168 atoms): 3,967 to 7,503 s each on 4 vCPUs (AMD EPYC).", "r²SCAN relaxation, 128 runs (168 atoms): 435 to 2,648 s each on 16 vCPUs (AMD EPYC, Intel Xeon).", "HSE06 single point, 4 runs (168 atoms): 721 to 2,052 s each on 16 vCPUs (AMD EPYC, Intel Xeon)."]}